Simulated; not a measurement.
{"formula": "Pb2Ti3O8", "space_group": "C2/m", "property": "a calculation that gave no result", "of": {"calculation": "a search for hops corrected by DFT", "settings": {"ion": "O", "by": "interstitial", "charge": 0, "directions": 1}}, "method": {"name": "a search for hops corrected by DFT, for the crystal as relaxed in r²SCAN+rVV10", "program": "UPET 0.3.1, and the DFT code"}, "notes": ["The remaining notes are on the crystal's structure and ground state.", "The gap in r²SCAN+rVV10 is typically 20 to 30% too narrow, by our tests."], "structure": {"cell": {"a": 12.214, "b": 5.999, "c": 5.133, "beta": 109.71}, "sites": [["Pb", "4i", 0.2933, 0, 0.8368], ["Ti", "2a", 0, 0, 0], ["Ti", "4h", 0, 0.2591, 0.5], ["O", "4i", 0.0874, 0, 0.3974], ["O", "4i", 0.4022, 0, 0.5365], ["O", "8j", 0.0905, 0.2273, 0.8908]], "relaxed_in": "r²SCAN+rVV10", "starting_structure": "a calculated one, made by putting other elements into a structure from the Materials Project or the Crystallography Open Database and relaxing it with the learned potential PET-OMat"}, "ground_state": {"method": "r²SCAN+rVV10", "program": "dft", "energy_above_hull_meV_per_atom": 39, "magnetic_order": "none"}, "notes_on_the_results": {"notes": ["No barrier is given for interstitial O in a neutral cell, since one candidate hop's saddle wasn't reached or wasn't sought, and the learned potential's rough energy halfway along it, 0.18 eV in this supercell, leaves open that this hop gives a lower path, once 0.05 eV is allowed for that energy's error. The search ran in the learned potential PET-MAD, in a supercell of 78 atoms that repeats every 10.3 Å, with the crystal's lattice held. The supercell is neutral, but its interstitial may pass charge to the crystal's bands, and a real one may be charged. As the potential relaxes it, without DFT, the interstitial can rest in several forms. Form A is a pair of O atoms 1.46 Å apart that share one O1 site. Form B, which is 0.05 eV higher, is at (0.29, 0.00, 0.36), with 1 O at 1.46 Å. Form C, which is 0.22 eV higher, is at (0.68, 0.50, 0.31), with 1 Ti at 2.02 Å and 1 O at 1.45 Å. Form D, which is 0.34 eV higher, is at (0.56, 0.00, 0.31), with 2 Ti at 2.07 Å and 1 O at 1.45 Å. In r²SCAN+rVV10, with the potential's correction for the cell's size, form A is the lowest, and form B is 0.07 eV higher. Energies are counted from the interstitial's lowest form, and the potential's values, with the same correction for the cell's size, are in brackets. Those values, all of the potential's other figures below and the lengths of the hops come from structures that the potential relaxed and DFT didn't. The interstitial's hop calculated in r²SCAN+rVV10 is one from form A to form B, in which 2 atoms move, but not in step, by 2.64 and 0.90 Å, with its saddle at 0.33 eV (0.23). For the lowest interstitial, the form that is 0.07 eV higher and the saddle at 0.33 eV, DFT's energy is that of a structure which the potential relaxed and DFT didn't. The potential's own energies, on structures that it relaxed and DFT didn't, give 0.23 eV. Taken as they stand, DFT's give a path along b at 0.33 eV, which includes +0.01 eV for the cell's size, from structures that the potential relaxed and DFT didn't. That figure is at best an upper limit, and doesn't count as a value. For such a defect a potential can be much farther from DFT than for a simple ion in a salt. In the supercell the potential has 0.22 eV for the saddle that limits its own easiest path, and on the same structures, with no atom moved, a second potential, PET-OMat, has 0.29 eV."]}, "run_times": {"this_calculation": ["The learned potential PET-MAD, relaxations and nudged elastic bands for an interstitial's hops, then single points of the smaller cell in PET-OMat (79 atoms, at least 14 paths, minima and saddles relaxed again with 313 atoms): 4.3 h on 16 vCPUs (AMD EPYC).", "The learned potential PET-MAD, finite-difference Hessian to precondition DFT's steps, 3 runs (79 atoms): 72 to 81 s each on 4 vCPUs (AMD EPYC), summing to 3.8 min.", "r²SCAN+rVV10 single point, 3 runs (79 atoms, 1 k-point, spin-polarised): 14 to 20 s each on 16 vCPUs (AMD EPYC), summing to 50 s.", "Together these used 69 vCPU-hours."]}}